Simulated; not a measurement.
{"formula": "CaNi3As2", "space_group": "C2/m", "property": "orbital make-up of the electronic states", "method": {"name": "r²SCAN, with Löwdin's projections of the states", "program": "our DFT code", "known_error": "In our tests on 61 crystals, our DFT code and VASP agreed within 0.05 eV on a centre and 1 point on a share nine times in ten, but another choice of orbitals often changes a share by 10 to 60% of itself, and typically moves a centre by 0.1 eV, or by 0.3 for an early metal's d and 0.7 for a metal's p."}, "notes": ["Our DFT code projects the states on free atoms' orbitals, made orthogonal by Löwdin's method, and our own script averages over energy, so counts and shares are approximate.", "A shell's centre is the mean energy of the middle 80% of its filled states, over all its element's atoms, and its marks are the means around their 10% and 90% points. Its count includes its share of the bonds, so a formally empty shell has one too.", "Energies are from the Fermi level, and states are counted down to −12 eV, or −17 for As 4s and As 4p. A shell may have gaps between its marks, so its centre is a mean and needn't be a level. Weight in a distant band can pull a mark far out, and the centre too.", "Densities of states are of both spins, and are converged to about 5%, except beside narrow peaks and in dips. Those at the Fermi level are averaged over about 0.1 eV, so beside a steep edge they take in its tail.", "The rest of the states lies in shells that aren't named, such as most elements' outer s, or in no orbital, as between the atoms. Most metals' empty p shells aren't projected on, so their neighbours' counts and shares take in part of that weight.", "The empty d shell of Ca is projected on for the shares, and not for the counts.", "The d shell of Ca is wide enough to take in part of the neighbours' states, so its weight at the Fermi level can be too high."], "caution": "The crystal's structure or ground state is in some doubt; see the notes after the results.", "values": {"filled_shells": {"Ni 3d": {"electrons_per_atom": 8.9, "centre_eV": -2.07, "lower_mark_eV": -3.9, "upper_mark_eV": -0.9}, "As 4s": {"electrons_per_atom": 1.7, "centre_eV": -12.14, "lower_mark_eV": -13.4, "upper_mark_eV": -7.9}, "As 4p": {"electrons_per_atom": 4.1, "centre_eV": -4.4, "lower_mark_eV": -6.6, "upper_mark_eV": -1.3}}, "states_at_the_fermi_level_per_eV_per_atom": 0.53, "mean_states_per_eV_per_atom_in_ranges_from_the_fermi_level": {"−1.5 to 0 eV": 1.04, "−0.3 to 0 eV": 0.52, "0 to 0.3 eV": 0.56, "0 to 1.5 eV": 0.39}, "shares_at_the_fermi_level_percent": {"Ni 3d": 64, "As 4p": 23, "Ca 3d": 7, "As 4s": 1, "the rest": 5}, "states_at_the_fermi_level_per_eV_per_atom_of_its_element": {"Ca 3d": 0.22, "Ni 3d": 0.67, "As 4s": 0.023, "As 4p": 0.36}}, "structure": {"cell": {"a": 15.5, "b": 3.8, "c": 9.445, "beta": 106.08}, "sites": [["Ca", "2a", 0, 0, 0], ["Ca", "4i", 0.1562, 0, 0.7026], ["Ni", "2d", 0, 0.5, 0.5], ["Ni", "4i", 0.0477, 0, 0.3389], ["Ni", "4i", 0.2164, 0, 0.3903], ["Ni", "4i", 0.3224, 0, 0.0289], ["Ni", "4i", 0.3744, 0, 0.7931], ["As", "4i", 0.1996, 0, 0.1327], ["As", "4i", 0.3588, 0, 0.5426], ["As", "4i", 0.4661, 0, 0.2211]], "relaxed_in": "r²SCAN", "starting_structure": "a calculated one from the Alexandria database"}, "ground_state": {"method": "r²SCAN", "program": "our DFT code", "energy_above_hull_meV_per_atom": 0, "magnetic_order": "antiferromagnetic"}, "notes_on_the_results": {"notes": ["Within 1.5 eV of the Fermi level the density of states, per eV and atom and averaged over about 0.1 eV, is highest (2.60) at the lower end of that range. Within 1.5 eV of the Fermi level it is lowest (0.28) at +0.75 eV.", "The remaining notes are on the crystal's structure and ground state.", "DFT often gives a metal weak moments that the real one lacks, so this one's may not be real."]}, "run_times": {"this_property": ["Our DFT code, r²SCAN single point with density of states, 2 runs (36 atoms, 10×10×10 k-mesh, 18×18×18 k-mesh for the density of states, spin-polarised): 41 to 65 min each on 32 vCPUs (Intel Xeon).", "Of these, the runs added for the analysis of the shells (methods run: r²SCAN) used 22 vCPU-hours.", "Of these, the runs added for the analysis of the Fermi level (methods run: r²SCAN) used 35 vCPU-hours.", "A calculation may also rest on runs that weren't added for it."]}}